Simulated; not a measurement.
{"material": "amorphous SiO₂/largely crystalline HfO₂ with an oxide layer of 50% Ga and 50% Y", "family": "dipole layers between amorphous silica and largely crystalline hafnia", "design": {"dopant": "Ga", "codopant": "Y", "share": 50}, "added_cations_1e14_per_cm2": {"Ga": 3.63, "Y": 3.63}, "method": "Learned potentials made this structure. NEP89 quenched the two films, and PET-MAD relaxed them, and then, with every mass set to 25 u, melted the middle of the stack at 5000 K, held it at 3200 K for 4.5 ps, cooled it to 1400 K in 9 ps and then to 100 K, and relaxed it. r²SCAN at 500 eV (PAW, Γ point, dipole correction) then relaxed it for up to 12 steps, towards 0.12 eV/Å. Atoms tagged 0 stayed where the potentials put them, and those tagged 2 moved as one body. The undoped stacks' and crystalline oxides' values were calculated beforehand in the DFT code, with the same PAW files. A threshold shift is the vacuum step of a blank, which is the same stack with a layer of HfO₂, less this stack's.", "check_against_measurements": "This method missed its check: for six elements, differences between mean shifts were 0.32 V off, where 0.25 was allowed and predicting no change gives 0.44. That supports a large change's direction, and not its size. The other quantities are unchecked. No measured shift was compared for Ga. Measured with Y alone, in other stacks: −0.14 V for 0.1 nm of its oxide, and −0.22 V for 0.7 nm (Zheng et al., IEEE Transactions on Electron Devices, 2022).", "limits": "There is no silicon channel, gate metal or fixed charge, and the layer was put at the interface by hand. The potentials have no explicit long-range electrostatics. PET-MAD's energies favour large dipoles more than r²SCAN's do, so it probably exaggerates differences between layers. The slab's free faces can set its gap. The melt's height is fixed by an assumed volume for each oxide, which the added thickness mostly repeats.", "note": "This is one small glass. Its step scatters from glass to glass by 0.6 to 1.2 V, depending on the layer, so only the mean of many is a prediction. A state's shares are as the DFT code divides it among the atoms, and another division would give other shares.", "zero_of_the_shifts": "The blank only adds HfO₂ to HfO₂, which should shift nothing, yet its vacuum step lies 0.26 ± 0.05 V from that of the stack with no layer, for an unknown cause. So the zero of these shifts is unsure by about that much, and those from the blank were mostly more negative than the measured ones. This layer's mean shift is negative from the blank and positive from the stack with no layer, so the calculation doesn't show which way it moves a threshold.", "threshold_shift_of_all_cells_V": {"mean": -0.249, "standard_error": 0.071, "cells": 126, "mean_from_the_stack_with_no_layer": 0.009}, "r2SCAN": {"vacuum_step_hafnia_less_silica_eV": -2.199, "slab_gap_eV": 3.807, "highest_filled_state_shares": {"Si": 0.03, "O": 0.95, "Hf": 0.0, "Ga": 0.0, "Y": 0.01}, "lowest_empty_state_shares": {"Si": 0.0, "O": 0.4, "Hf": 0.6, "Ga": 0.0, "Y": 0.0}, "threshold_shift_V": -0.203, "largest_force_left_eV_per_angstrom": 0.119, "dopants": {"Ga": {"effective_coordination_number": 4.04, "oxygen_bond_angstrom": 1.867, "share_of_its_oxygens_on_Si": 0.36, "share_of_its_oxygens_on_Hf": 0.5}, "Y": {"effective_coordination_number": 5.3, "oxygen_bond_angstrom": 2.264, "share_of_its_oxygens_on_Si": 0.65, "share_of_its_oxygens_on_Hf": 0.24}}, "Si_O_Si_bridges": 40, "oxygens_on_one_Si": 16, "O_O_bonds": 0}, "structure_from_the_learned_potentials": {"cell_angstrom": [10.5, 10.5, 29.0], "elements": "Si O O O O O Si Si Si O O Si O O O O Si O Si O O Si Si O O O Si O O Si O O Si Si O Si O Si O O Si Si Si O O O O O Si O O O O O O O O O Si O O O Si O Si O Si O O O Si O Hf Hf Hf O O O O O O O O O O O O Hf Hf Hf O O Hf Hf Hf O Hf Hf O Hf Hf O O O O O Hf O O O Hf Hf O Hf O O O Hf O Hf O O O O O O O O Hf O O O O O O Hf Hf Hf O Hf O O O O O Ga O Y Ga O Ga Ga O Y Y O Y O O O O O O O", "tags": "11100010111010010101100000010100011110001100100101010010101101101001010122221122211221111112112221212121112211112111221221111222221221212221112211111111111111111111", "positions_angstrom": [[9.34, 5.636, 11.315], [9.027, 5.028, 9.846], [4.74, 9.98, 10.114], [1.648, 9.165, 5.671], [3.771, 7.743, 5.293], [7.476, 1.032, 5.934], [3.962, 2.057, 16.188], [8.667, 5.42, 8.347], [9.099, 4.441, 15.507], [3.531, 3.621, 15.763], [5.232, 5.013, 10.61], [5.131, 8.196, 6.08], [0.508, 0.551, 12.792], [7.151, 5.95, 8.227], [3.136, 3.356, 7.237], [0.966, 9.965, 17.877], [9.757, 3.975, 6.325], [9.091, 4.59, 12.467], [4.71, 3.02, 7.209], [4.085, 3.063, 11.27], [1.913, 4.466, 9.346], [0.182, 9.459, 6.287], [2.316, 7.725, 5.99], [6.136, 0.165, 7.956], [9.752, 8.157, 5.95], [8.655, 4.036, 7.514], [6.038, 0.501, 6.397], [2.487, 1.405, 15.896], [9.465, 2.635, 5.52], [1.56, 4.765, 10.928], [4.958, 1.707, 6.271], [1.26, 6.576, 5.57], [10.224, 6.617, 6.135], [3.642, 9.052, 10.871], [4.93, 4.662, 13.341], [5.367, 3.385, 10.251], [9.766, 9.097, 11.616], [5.891, 5.716, 7.239], [1.317, 1.88, 8.538], [0.708, 3.971, 7.042], [6.282, 10.133, 9.521], [4.272, 4.587, 11.895], [0.189, 0.71, 8.697], [9.818, 6.382, 7.706], [7.498, 9.064, 12.762], [0.458, 9.828, 7.863], [9.933, 0.17, 5.571], [7.127, 0.739, 10.291], [9.016, 1.282, 6.288], [1.128, 3.389, 11.559], [6.062, 6.858, 6.064], [10.496, 0.55, 10.243], [9.345, 1.273, 7.908], [4.539, 5.926, 8.13], [3.533, 7.703, 9.946], [2.402, 7.455, 7.6], [8.431, 6.96, 11.43], [9.585, 5.311, 5.397], [0.545, 10.159, 11.456], [2.84, 5.425, 11.831], [4.741, 8.423, 7.651], [4.073, 8.675, 12.378], [8.152, 8.536, 11.376], [5.104, 2.772, 8.753], [7.024, 1.552, 11.701], [5.697, 9.625, 5.574], [1.774, 3.389, 8.107], [0.482, 5.991, 11.214], [5.662, 4.224, 6.639], [3.778, 6.711, 14.796], [3.788, 7.325, 8.407], [7.242, 8.827, 10.009], [4.308, 4.416, 23.267], [7.808, 9.668, 23.285], [6.057, 1.751, 22.17], [7.808, 0.636, 21.893], [7.974, 1.751, 17.719], [5.812, 1.041, 12.594], [6.059, 8.374, 23.654], [4.309, 3.163, 21.682], [7.811, 8.418, 21.7], [4.506, 7.419, 17.916], [6.09, 2.239, 20.012], [6.055, 5.563, 23.7], [6.054, 0.317, 23.706], [2.569, 7.208, 19.927], [8.578, 5.956, 15.153], [1.754, 9.853, 15.896], [0.951, 8.716, 19.475], [4.288, 8.679, 19.641], [2.522, 2.154, 20.08], [4.308, 0.635, 21.885], [9.808, 0.633, 17.677], [2.439, 6.355, 17.925], [4.307, 9.67, 23.282], [0.807, 0.637, 21.886], [0.807, 4.417, 23.272], [7.692, 8.563, 19.571], [4.31, 8.415, 21.698], [9.333, 5.882, 18.545], [7.806, 4.416, 23.27], [9.608, 1.779, 19.977], [2.558, 0.32, 23.703], [9.283, 9.65, 19.064], [6.034, 9.632, 19.387], [1.761, 4.375, 18.432], [2.559, 7.006, 22.179], [9.554, 3.124, 23.645], [2.477, 8.174, 16.891], [7.414, 4.645, 18.675], [5.883, 5.904, 18.389], [0.757, 3.078, 19.583], [9.561, 8.376, 23.656], [7.941, 2.893, 19.474], [9.322, 7.213, 20.099], [0.47, 2.269, 17.733], [7.808, 5.891, 21.887], [9.557, 1.754, 22.174], [4.305, 4.842, 18.879], [9.559, 7.007, 22.18], [2.559, 5.564, 23.7], [0.549, 7.022, 18.285], [5.839, 5.515, 16.329], [10.271, 0.274, 15.794], [4.231, 2.071, 17.781], [2.559, 3.124, 23.638], [0.803, 3.164, 21.688], [9.559, 0.319, 23.707], [2.558, 1.753, 22.168], [7.807, 3.164, 21.685], [10.495, 3.744, 14.854], [9.557, 5.564, 23.7], [0.809, 5.889, 21.886], [7.93, 3.354, 15.363], [0.808, 8.414, 21.698], [1.38, 3.688, 16.402], [0.808, 9.671, 23.281], [6.058, 7.006, 22.178], [6.056, 3.122, 23.639], [4.262, 2.951, 19.5], [6.068, 7.092, 20.056], [3.694, 9.562, 15.093], [4.309, 5.889, 21.881], [2.558, 8.376, 23.652], [2.016, 9.494, 11.099], [4.526, 5.049, 15.04], [2.679, 9.737, 19.752], [2.458, 7.568, 13.339], [7.19, 1.782, 15.928], [6.101, 8.204, 15.511], [4.263, 8.047, 16.027], [7.163, 6.81, 15.846], [1.895, 5.544, 16.205], [10.113, 2.766, 12.82], [9.277, 10.056, 13.872], [7.707, 7.153, 17.848], [5.706, 10.002, 13.987], [8.428, 1.423, 12.517], [5.348, 1.579, 15.514], [9.815, 4.636, 16.988], [7.599, 0.22, 15.116], [6.745, 3.016, 11.011], [9.652, 4.337, 19.749], [0.995, 8.775, 14.375]]}, "structure_after_r2SCAN": {"cell_angstrom": [10.5, 10.5, 29.0], "elements": "Si O O O O O Si Si Si O O Si O O O O Si O Si O O Si Si O O O Si O O Si O O Si Si O Si O Si O O Si Si Si O O O O O Si O O O O O O O O O Si O O O Si O Si O Si O O O Si O Hf Hf Hf O O O O O O O O O O O O Hf Hf Hf O O Hf Hf Hf O Hf Hf O Hf Hf O O O O O Hf O O O Hf Hf O Hf O O O Hf O Hf O O O O O O O O Hf O O O O O O Hf Hf Hf O Hf O O O O O Ga O Y Ga O Ga Ga O Y Y O Y O O O O O O O", "tags": "11100010111010010101100000010100011110001100100101010010101101101001010122221122211221111112112221212121112211112111221221111222221221212221112211111111111111111111", "positions_angstrom": [[9.256, 5.542, 11.305], [9.089, 4.948, 9.81], [4.547, 9.913, 10.053], [1.648, 9.165, 5.671], [3.771, 7.743, 5.293], [7.476, 1.032, 5.934], [3.405, 1.545, 15.995], [8.667, 5.42, 8.347], [8.523, 3.913, 15.366], [3.007, 3.109, 15.584], [5.235, 4.915, 10.678], [5.131, 8.196, 6.08], [0.263, 0.33, 12.78], [7.151, 5.95, 8.227], [3.136, 3.356, 7.237], [0.342, 9.414, 17.777], [9.757, 3.975, 6.325], [8.956, 4.454, 12.401], [4.71, 3.02, 7.209], [3.929, 3.001, 11.155], [1.841, 4.465, 9.348], [0.182, 9.459, 6.287], [2.316, 7.725, 5.99], [6.136, 0.165, 7.956], [9.752, 8.157, 5.95], [8.655, 4.036, 7.514], [6.038, 0.501, 6.397], [1.894, 0.948, 15.737], [9.465, 2.635, 5.52], [1.474, 4.714, 10.924], [4.958, 1.707, 6.271], [1.26, 6.576, 5.57], [10.224, 6.617, 6.135], [3.46, 8.971, 10.832], [4.726, 4.396, 13.334], [5.298, 3.299, 10.268], [9.486, 9.034, 11.401], [5.891, 5.716, 7.239], [1.317, 1.88, 8.538], [0.708, 3.971, 7.042], [6.114, 10.007, 9.466], [4.159, 4.483, 11.857], [0.189, 0.71, 8.697], [9.818, 6.382, 7.706], [7.194, 8.831, 12.589], [0.458, 9.828, 7.863], [9.933, 0.17, 5.571], [6.977, 0.501, 10.367], [9.016, 1.282, 6.288], [1.058, 3.343, 11.571], [6.062, 6.858, 6.064], [10.442, 0.587, 10.252], [9.345, 1.273, 7.908], [4.539, 5.926, 8.13], [3.454, 7.61, 9.942], [2.402, 7.455, 7.6], [8.291, 6.822, 11.32], [9.585, 5.311, 5.397], [0.326, 10.02, 11.4], [2.77, 5.374, 11.77], [4.741, 8.423, 7.651], [3.833, 8.551, 12.336], [7.911, 8.374, 11.217], [5.104, 2.772, 8.753], [6.749, 1.3, 11.767], [5.697, 9.625, 5.574], [1.774, 3.389, 8.107], [0.407, 5.945, 11.321], [5.662, 4.224, 6.639], [3.174, 6.258, 14.658], [3.788, 7.325, 8.407], [7.009, 8.633, 9.844], [3.665, 3.754, 23.094], [7.165, 9.006, 23.112], [5.415, 1.09, 21.997], [7.165, -0.026, 21.72], [7.364, 1.203, 17.578], [5.51, 0.76, 12.592], [5.417, 7.712, 23.481], [3.666, 2.501, 21.509], [7.169, 7.756, 21.526], [3.873, 6.786, 17.742], [5.472, 1.584, 19.853], [5.413, 4.901, 23.526], [5.412, -0.345, 23.533], [1.931, 6.571, 19.751], [8.03, 5.446, 15.072], [1.19, 9.376, 15.795], [0.307, 8.102, 19.312], [3.642, 8.027, 19.476], [1.884, 1.527, 19.91], [3.665, -0.026, 21.712], [9.183, 0.059, 17.57], [1.775, 5.799, 17.694], [3.664, 9.008, 23.109], [0.165, -0.025, 21.712], [0.165, 3.755, 23.099], [7.053, 7.937, 19.405], [3.667, 7.753, 21.525], [8.699, 5.275, 18.373], [7.164, 3.754, 23.097], [8.988, 1.163, 19.796], [1.915, -0.342, 23.53], [8.64, 9.028, 18.918], [5.385, 8.986, 19.223], [1.166, 3.794, 18.257], [1.917, 6.344, 22.006], [8.912, 2.462, 23.472], [1.874, 7.67, 16.769], [6.813, 4.047, 18.515], [5.258, 5.275, 18.229], [0.146, 2.502, 19.403], [8.918, 7.714, 23.482], [7.314, 2.297, 19.323], [8.7, 6.577, 19.937], [-0.131, 1.684, 17.584], [7.166, 5.229, 21.714], [8.914, 1.092, 22.001], [3.761, 4.162, 18.776], [8.916, 6.345, 22.007], [1.917, 4.902, 23.527], [-0.098, 6.449, 18.08], [5.254, 4.997, 16.198], [9.762, -0.202, 15.707], [3.643, 1.474, 17.588], [1.916, 2.462, 23.464], [0.16, 2.502, 21.515], [8.916, -0.343, 23.534], [1.915, 1.091, 21.995], [7.164, 2.502, 21.512], [9.887, 3.166, 14.698], [8.915, 4.902, 23.527], [0.167, 5.227, 21.713], [7.287, 2.904, 15.28], [0.165, 7.752, 21.525], [0.792, 3.077, 16.242], [0.165, 9.009, 23.108], [5.416, 6.344, 22.005], [5.414, 2.46, 23.466], [3.648, 2.282, 19.337], [5.425, 6.46, 19.898], [3.138, 9.069, 14.975], [3.666, 5.227, 21.708], [1.915, 7.714, 23.479], [1.798, 9.335, 11.041], [3.927, 4.598, 14.923], [2.047, 9.098, 19.627], [2.091, 7.371, 13.16], [6.624, 1.298, 15.785], [5.541, 7.707, 15.376], [3.703, 7.552, 15.908], [6.575, 6.281, 15.71], [1.314, 4.944, 16.003], [9.885, 2.533, 12.526], [8.88, 9.84, 13.739], [7.089, 6.571, 17.709], [5.277, 9.596, 13.882], [8.143, 1.198, 12.6], [4.787, 1.033, 15.343], [9.271, 4.046, 16.839], [7.129, -0.264, 15.04], [6.582, 2.785, 11.091], [9.032, 3.736, 19.589], [0.498, 8.403, 14.194]]}, "run_times": ["melt and quench of 2 cells with the learned potential PET-MAD, 64 runs (164 atoms): 1,965 to 5,488 s each on 4 vCPUs (AMD EPYC, Intel Xeon).", "r²SCAN relaxation, 127 runs (164 atoms): 103 to 983 s each on 16 vCPUs (AMD EPYC, Intel Xeon).", "HSE06 single point, 4 runs (164 atoms): 441 to 606 s each on 16 vCPUs (AMD EPYC)."]}